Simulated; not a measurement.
{"formula": "CaCr2P2", "space_group": "I4/mmm", "property": "magnetic moments under pressure", "method": {"name": "r²SCAN, from cells of slightly less and more volume with the shape and atoms relaxed, at 0 K", "program": "dft", "known_error": "In our tests of r²SCAN on three strongly magnetic metals, the net moment's fall with pressure was within 12% of the measured one in two of them, but three times too small in YFe₂, and in 29 crystals whose d ln m/d ln V was 1 or more, another meta-GGA found no magnetic order in half, and typically differed by a factor of two in the rest."}, "notes": ["r²SCAN can give V, Cr or Mn moments that are too large, or that the real metal lacks, and may then make it far too soft. In one test, on ten metals in which a third or more of the atoms were of those elements and had at least 1 μB, three bulk moduli were 24 to 43% below the measured ones, and the rest within 18%.", "The remaining notes are on the crystal's structure and ground state.", "r²SCAN can give a metal moments that are too large, or that the real one lacks, and can choose the wrong order.", "r²SCAN's large moments on Cr made several metals' volumes over 5% too large in our tests."], "values": {"log_moment_slope_with_log_volume": 0.7, "hydrostatic_bulk_modulus_GPa": 64.3}, "structure": {"cell": {"a": 3.897, "c": 11.399}, "sites": [["Ca", "2a", 0, 0, 0], ["Cr", "4d", 0, 0.5, 0.25], ["P", "4e", 0, 0, 0.3692]], "relaxed_in": "r²SCAN", "starting_structure": "a calculated one, made by putting other elements into a structure from the Materials Project or the Crystallography Open Database and relaxing it with the learned potential PET-OMat"}, "ground_state": {"method": "r²SCAN", "program": "dft", "energy_above_hull_meV_per_atom": 0, "magnetic_order": "antiferromagnetic"}, "notes_on_the_results": {"notes": ["With 2% less and more volume (steps of 0.02 in ln V), and the shape and atoms relaxed, in the same magnetic order, the pressure changes by +1.34 and −1.24 GPa, which is a bulk modulus of 64.3 GPa. Each 1% of volume changes a by 0.24% and c by 0.51%.", "The integral of the spin density's size, which is 1.32 μB per atom, changes by −1.43% when squeezed and by +1.35% when stretched, so d ln m/d ln V is 0.70."]}, "run_times": {"this_property": ["r²SCAN relaxation in a fixed cell, 5 runs (10 atoms, 486 k-points, spin-polarised): from 7 s (1 step) to 15 s (3 steps) on 16 vCPUs (AMD EPYC), summing to 58 s."]}}